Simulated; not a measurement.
{"subject": "Segregation of Bi to the coincidence interface of Cu(111) with Si-terminated 3C-SiC(111)", "series": ["Guests at the coincidence interface of Cu(111) with Si-terminated 3C-SiC(111), in which the guest changes", "Bi at the interfaces of Cu (fcc), in which the other material or the faces that meet changes"], "method": "Plane-wave PAW r²SCAN, at a cutoff of 450 eV, with no spin–orbit coupling, zero-point energy or entropy. The periodic cell has 163 sites and one guest for every 0.72 nm² of the interface, 9.1 Å from its images. Its size is fixed, and its second interface, whose atoms are held, is 14.4 Å away across the Cu. The learned potential PET-MAD proposed forms at the interface from 25 starts. r²SCAN relaxed 8 of those forms, mostly the likeliest to be lowest. The perfect crystal, in a cell of 108 sites, was searched likewise. The starts had the guest both on sites and in holes, and an atom that it replaces goes to the perfect crystal. A guest beside a vacancy wasn't tried, and a large one may lie lower there. Nor was it tried on the sites of the SiC or inside that, where it may lie lower. Relaxations ran to 0.015 eV/Å, looser than the program's default, on 6 k-points with a Gaussian smearing of 0.25 eV. Each energy is a single point on 34 k-points, at a smearing of 0.15 eV, with a search for lower electronic states, extrapolated to no smearing. In those the program solves a few k-points and interpolates to the rest, which isn't its default, and the search's trials take a coarser mesh. The other cells' meshes are about as dense. The other methods are such single points on r²SCAN's lowest structures, scaled to their own volume of Cu: PBEsol (390 eV, lengths × 0.9964) and RPBE (390 eV, lengths × 1.0269). Neighbours are an element's atoms up to 1.25 times as far as its nearest. A segregation energy is a form's energy less that of the guest's lowest form in the perfect crystal, so a negative one means that the interface binds it. Whether the guest would dissolve or precipitate isn't tested.", "known_errors": "In our tests on 6 cases at interfaces, twice the area moved the lowest segregation energy by 0.04 eV on average (8% of the mean size, and at most 0.11 eV), and the change in the work of separation by 0.07 eV on average (8% of the mean size, and at most 0.18 eV). Harder searches on other potentials found a form over 0.05 eV lower, in the bulk or at the interface, in none of 20 random cases, and on the faces in 4 of 20. None of those tests had a compound wire or SiO2. ", "lab_check": "Too few measurements could be compared to pass or fail our segregation energies at interfaces. Against the only one, a loosely measured enthalpy at Al's interface with Al₂O₃, r²SCAN bound the guest too weakly, by 57% of the measured size.", "clean_interface": {"method": "r²SCAN", "surface_cells_of_wire_and_partner": [13, 9], "angle_between_their_shortest_lattice_vectors_deg": 13.9, "wire_strain_percent": 0, "partner_principal_strains_percent": [-1.4, -1.4], "wire_thickness_A": 14.4, "partner_thickness_A": 10.3, "wire_atoms_in_a_full_layer": 13, "wire_atoms_added_at_the_interface": 0, "wires_outer_layers": [{"atoms": 13, "spacing_from_the_partners_first_layer_A": 2.2}], "pairs_across_the_interface": {"Cu-C": {"shortest_A": 2.81}, "Cu-Si": {"shortest_A": 2.33, "within_2.92_A": {"pairs_per_nm2": 26.4, "mean_A": 2.55}}}, "work_of_separation_J_m2": 3.3, "work_of_parting_one_layer_within_the_wire_J_m2": 2.95, "found_by": "learned potentials' searches over translations and the number of the wire's atoms, with the lowest forms relaxed in r²SCAN. The orientation and termination were chosen, and the interface was kept sharp."}, "in_the_perfect_crystal": [{"form": "in place of Cu", "r²SCAN": {"site_without_the_guest": {"neighbours": "12 Cu at a mean 2.53 Å", "Voronoi_volume_A3": 11.4}, "guest_to_neighbours_A": {"Cu": [2.67, 2.67, 2.67, 2.67, 2.67, 2.67, 2.67, 2.67, 2.67, 2.67, 2.67, 2.67]}, "guest_Voronoi_volume_A3": 13.4, "largest_move_of_the_host_A": 0.14, "guest_Bader_charge_e": 0.14, "guest_Hirshfeld_moment_muB": 0.0}, "PBEsol": {"guest_Hirshfeld_moment_muB": 0.0}, "RPBE": {"guest_Hirshfeld_moment_muB": 0.0}}], "at_the_interface": [{"form": "in place of Cu, 1.2 Å from the plane", "such_places_per_nm2": 1.39, "r²SCAN": {"site_without_the_guest": {"neighbours": "1 Si at a mean 2.33 Å and 9 Cu at a mean 2.52 Å", "Voronoi_volume_A3": 11.9}, "guest_to_neighbours_A": {"Si": [2.57], "Cu": [2.65, 2.65, 2.65, 2.66, 2.66, 2.67, 2.68, 2.68, 2.68], "C": [3.45, 3.46, 3.47]}, "guest_Voronoi_volume_A3": 14.6, "largest_move_of_the_host_A": 0.32, "guest_Bader_charge_e": -0.1, "guest_Hirshfeld_moment_muB": 0.0, "segregation_energy_eV": -0.65}, "PBEsol": {"guest_Hirshfeld_moment_muB": 0.0}, "RPBE": {"guest_Hirshfeld_moment_muB": 0.0}}, {"form": "in place of Cu, 1.2 Å from the plane", "such_places_per_nm2": 4.17, "r²SCAN": {"site_without_the_guest": {"neighbours": "1 Si at a mean 2.39 Å, 9 Cu at a mean 2.53 Å and 4 C at a mean 3.61 Å", "Voronoi_volume_A3": 12.3}, "guest_off_that_site_A": 0.31, "guest_to_neighbours_A": {"Si": [2.6], "Cu": [2.62, 2.64, 2.65, 2.65, 2.66, 2.66, 2.67, 2.71, 2.72], "C": [3.37, 3.39, 3.69]}, "guest_Voronoi_volume_A3": 14.6, "largest_move_of_the_host_A": 0.56, "guest_Bader_charge_e": -0.07, "guest_Hirshfeld_moment_muB": 0.0, "segregation_energy_eV": -0.43}}, {"form": "in place of Cu, 1.1 Å from the plane", "such_places_per_nm2": 4.17, "r²SCAN": {"site_without_the_guest": {"neighbours": "1 Si at a mean 2.38 Å, 9 Cu at a mean 2.53 Å and 3 C at a mean 3.47 Å", "Voronoi_volume_A3": 12.3}, "guest_off_that_site_A": 0.34, "guest_to_neighbours_A": {"Si": [2.6], "Cu": [2.61, 2.64, 2.65, 2.65, 2.67, 2.68, 2.68, 2.7, 2.72], "C": [3.3, 3.53, 3.63]}, "guest_Voronoi_volume_A3": 14.6, "largest_move_of_the_host_A": 0.52, "guest_Bader_charge_e": -0.07, "guest_Hirshfeld_moment_muB": 0.0, "segregation_energy_eV": -0.41}}, {"form": "in place of Cu, 3.2 Å from the plane", "such_places_per_nm2": 4.17, "r²SCAN": {"site_without_the_guest": {"neighbours": "12 Cu at a mean 2.54 Å", "Voronoi_volume_A3": 11.6}, "guest_to_neighbours_A": {"Cu": [2.63, 2.63, 2.64, 2.64, 2.64, 2.69, 2.69, 2.72, 2.72, 2.74, 2.76, 2.79]}, "guest_Voronoi_volume_A3": 13.7, "largest_move_of_the_host_A": 0.29, "guest_Bader_charge_e": 0.15, "guest_Hirshfeld_moment_muB": 0.0, "segregation_energy_eV": -0.18}}, {"form": "in place of Cu, 3.2 Å from the plane", "such_places_per_nm2": 4.17, "r²SCAN": {"site_without_the_guest": {"neighbours": "12 Cu at a mean 2.54 Å", "Voronoi_volume_A3": 11.5}, "guest_to_neighbours_A": {"Cu": [2.62, 2.64, 2.64, 2.65, 2.66, 2.67, 2.68, 2.69, 2.71, 2.73, 2.73, 2.78]}, "guest_Voronoi_volume_A3": 13.6, "largest_move_of_the_host_A": 0.29, "guest_Bader_charge_e": 0.14, "guest_Hirshfeld_moment_muB": 0.0, "segregation_energy_eV": -0.1}}, {"form": "in place of Cu, 3.2 Å from the plane", "such_places_per_nm2": 1.39, "r²SCAN": {"site_without_the_guest": {"neighbours": "12 Cu at a mean 2.53 Å", "Voronoi_volume_A3": 11.5}, "guest_to_neighbours_A": {"Cu": [2.64, 2.64, 2.64, 2.65, 2.65, 2.65, 2.71, 2.71, 2.71, 2.71, 2.71, 2.71]}, "guest_Voronoi_volume_A3": 13.6, "largest_move_of_the_host_A": 0.21, "guest_Bader_charge_e": 0.13, "guest_Hirshfeld_moment_muB": 0.0, "segregation_energy_eV": -0.06}}, {"form": "in place of Cu, 3.2 Å from the plane (the tightest site)", "such_places_per_nm2": 4.17, "r²SCAN": {"site_without_the_guest": {"neighbours": "12 Cu at a mean 2.53 Å", "Voronoi_volume_A3": 11.4}, "guest_to_neighbours_A": {"Cu": [2.63, 2.64, 2.64, 2.65, 2.66, 2.66, 2.66, 2.68, 2.69, 2.69, 2.7, 2.72]}, "guest_Voronoi_volume_A3": 13.5, "largest_move_of_the_host_A": 0.29, "guest_Bader_charge_e": 0.13, "guest_Hirshfeld_moment_muB": 0.0, "segregation_energy_eV": -0.02}}, {"form": "in place of Cu, 1.1 Å from the plane (the roomiest site)", "such_places_per_nm2": 4.17, "r²SCAN": {"site_without_the_guest": {"neighbours": "9 Cu at a mean 2.54 Å, 3 Si at a mean 2.83 Å and 3 C at a mean 3.37 Å", "Voronoi_volume_A3": 12.4}, "guest_off_that_site_A": 0.42, "guest_to_neighbours_A": {"Cu": [2.61, 2.62, 2.63, 2.66, 2.68, 2.68, 2.69, 2.7, 2.72], "Si": [2.69, 3.18, 3.34], "C": [3.27, 3.43, 3.88, 4.02]}, "guest_Voronoi_volume_A3": 14.5, "largest_move_of_the_host_A": 0.54, "guest_Bader_charge_e": 0.01, "guest_Hirshfeld_moment_muB": 0.0, "segregation_energy_eV": 0.01}}], "lowest_form": {"segregation_energy_eV": {"r²SCAN": -0.65, "PBEsol": -0.53, "RPBE": -0.61}, "agreement": "The methods agree on the sign. In r²SCAN, PBEsol and RPBE the interface binds the guest. They span 0.12 eV, or 18% of the largest."}, "cohesion": {"method": "The cell is parted between its two materials by 13 Å of vacuum, with a dipole correction, and relaxed. The change in the work of separation is the guest's energy on the faces less that in its lowest form at the interface (Rice and Wang's measure), so a positive one strengthens it and a negative one embrittles it. This is ideal brittle parting, with no plasticity, and it matters only as far as the guest gathers there. r²SCAN relaxed 4 of the potential's forms on the faces. The two materials stay joined at the cell's second interface.", "lab_check": "This sort missed its lab check, of the sign of a guest's effect on adhesion. With the guest in the lowest form that counted on either face, r²SCAN (in some cases r²SCAN+rVV10) had the right sign in 12 of 13 cases where it lowers a measured adhesion, and in 6 of 11 where it raises one (3 of 11 before we found values on oxides' faces unsound, and stopped counting them). With the guest kept on the wire's face those were 9 of 13 and 9 of 11. Most of the measurements are loose, and a bare face can be far more reactive than a real one.", "doubts": ["Some of these results are doubtful; see the notes after them."], "with_the_guest_on_the_face_of_the_wire": {"form": "in place of Cu, 1.0 Å beyond the outermost plane of the face of Cu", "r²SCAN": {"site_without_the_guest": {"neighbours": "9 Cu at a mean 2.52 Å"}, "guest_off_that_site_A": 1.01, "guest_to_neighbours_A": {"Cu": [2.75, 2.75, 2.75, 2.75, 2.75, 2.76, 3.35, 3.35, 3.35]}, "largest_move_of_the_host_A": 0.06, "guest_Bader_charge_e": 0.07, "guest_Hirshfeld_moment_muB": 0.0, "change_in_work_function_eV": -0.31, "segregation_energy_eV": -2.77}, "PBEsol": {"guest_Hirshfeld_moment_muB": 0.0}, "RPBE": {"guest_Hirshfeld_moment_muB": 0.0}, "change_in_work_of_separation_eV_per_guest": {"r²SCAN": -2.12, "PBEsol": -2.08, "RPBE": -1.6}, "at_this_coverage": {"r²SCAN": {"J_m2": -0.47, "percent_of_the_clean_work": -14.3}}, "agreement": "The methods agree on the sign. In r²SCAN, PBEsol and RPBE it lowers the work of this parting, which isn't the easiest. They span 0.52 eV, or 25% of the largest."}, "with_the_guest_on_the_face_of_the_other_material": {"form": "added, 2.2 Å beyond the outermost plane of the face of SiC", "r²SCAN": {"guest_to_neighbours_A": {"Si": [2.77, 2.77, 2.77], "C": [3.07]}, "largest_move_of_the_host_A": 0.23, "guest_Bader_charge_e": 0.03, "guest_Hirshfeld_moment_muB": 0.02, "change_in_work_function_eV": -0.37, "segregation_energy_eV": -4.12}, "PBEsol": {"guest_Hirshfeld_moment_muB": 0.05}, "RPBE": {"guest_Hirshfeld_moment_muB": 0.03}, "change_in_work_of_separation_eV_per_guest": {"r²SCAN": -3.46, "PBEsol": -3.66, "RPBE": -3.18}, "at_this_coverage": {"r²SCAN": {"J_m2": -0.77, "percent_of_the_clean_work": -23.3}}, "agreement": "The methods agree on the sign. In r²SCAN, PBEsol and RPBE it lowers the work of separation of the interface. They span 0.48 eV, or 13% of the largest."}, "notes_on_the_results": {"doubts": ["In r²SCAN, PBEsol and RPBE, on the faces, the cell without the guest is magnetic, and the guest can change its moments.", "The clean Cu parts more easily within itself, so this isn't where the joint would break, and its own atoms may also gain by staying on the other face."]}}, "structure": {"about": "The lowest form at the interface, relaxed in r²SCAN, in Å, from the guest outwards. The interface is normal to z.", "cell": [[8.849, 2.189, 0.0], [-6.32, 6.568, 0.0], [0.0, 0.0, 24.691]], "atoms": "Bi 0.00 0.00 0.00; Si -0.01 0.00 2.57; Cu -1.25 -2.33 -0.04; Cu -1.40 2.25 -0.04; Cu 2.65 0.09 -0.04; Cu -1.34 0.75 -2.18; Cu 0.03 -1.53 -2.18; Cu 1.32 0.79 -2.18; Cu 1.42 -2.27 -0.04; Cu -2.68 -0.09 -0.03; Cu 1.26 2.37 -0.03; C 1.26 1.24 2.97; C 0.42 -1.73 2.97; C -1.73 0.48 2.97; Cu -2.50 -1.50 -2.10; Cu -0.04 2.92 -2.10; Cu 2.56 -1.42 -2.10; Si 2.94 0.73 2.26; Si -0.85 -2.92 2.26; Si 2.11 -2.20 2.26; Si -2.12 2.19 2.26; Si 0.82 2.94 2.26; Si -2.98 -0.75 2.26; Cu -3.79 2.14 0.14; Cu 3.81 -2.15 0.07; Cu -3.80 0.75 -2.08; Cu 1.26 -3.67 -2.08; Cu 2.55 2.93 -2.08; Cu -1.26 -0.74 -4.18; Cu -0.01 1.46 -4.18; Cu 1.27 -0.72 -4.18; Cu -1.26 -3.72 -2.07; Cu -2.58 2.96 -2.07; Cu 3.86 0.76 -2.07; C 3.36 -0.97 2.93; C -0.86 3.41 2.93; C -2.54 -2.44 2.93; Cu 5.08 -0.03 0.08; Cu -2.55 1.49 -4.16; Cu -0.01 -2.95 -4.16; Cu 2.56 1.46 -4.16; Cu -5.10 0.03 0.13; Si 1.26 1.23 4.86; Si 0.42 -1.72 4.86; Si -1.72 0.49 4.86; C -3.80 2.67 2.94; C -4.65 -0.25 2.94; Cu -3.76 -0.72 -4.14; Cu 1.26 3.62 -4.14; Cu 2.51 -2.90 -4.14; Cu 5.06 -1.46 -2.03; Cu -2.52 -2.94 -4.13; Cu -1.28 3.66 -4.13; Cu 3.81 -0.72 -4.13; Si 5.04 -1.46 2.24; C 1.68 -0.49 5.46; C -0.44 1.70 5.46; C -1.28 -1.22 5.46; Si -5.07 1.46 2.28; Si 3.36 -0.97 4.82; Si -0.86 3.41 4.82; Si -2.54 -2.44 4.82; Cu 0.00 0.00 -6.22; C 2.52 2.44 5.47; C 0.83 -3.41 5.47; C -3.39 0.97 5.47; Cu -6.27 2.22 0.13; Cu 6.28 -2.19 0.08; Cu 1.25 -2.19 -6.20; Cu -2.53 0.01 -6.20; Cu 1.26 2.18 -6.20; Cu -1.27 2.20 -6.20; Cu 2.54 0.00 -6.20; Cu -1.27 -2.20 -6.20; Cu -5.06 1.46 -4.15; Si -3.80 2.67 4.83; Si -4.65 -0.24 4.83; C 4.62 0.24 5.46; C 3.78 -2.68 5.46; Si 1.68 -0.49 7.35; Si -0.44 1.70 7.35; Si -1.28 -1.22 7.35; Cu 3.78 -2.18 -6.19; Cu -3.80 2.20 -6.20; C -6.75 1.95 2.94; C -0.01 0.00 7.96; Cu -5.05 0.00 -6.20; Cu 5.07 0.00 -6.19; Si 2.52 2.43 7.36; Si 0.83 -3.41 7.36; Si -3.39 0.97 7.36; Cu 1.26 0.73 -8.25; Cu -0.01 -1.46 -8.25; Cu -1.27 0.73 -8.25; C 2.94 0.72 7.97; C 2.09 -2.19 7.97; C 0.83 2.91 7.97; Si -6.75 1.95 4.83; C -0.86 -2.92 7.97; C -2.12 2.19 7.97; C -2.96 -0.73 7.97; Si 3.78 -2.67 7.35; Si 4.63 0.24 7.35; Cu 2.52 -1.45 -8.25; Cu -0.01 2.92 -8.25; Cu -2.53 -1.46 -8.25; C 6.73 -1.95 5.46; Cu 1.26 -3.64 -8.24; Cu 2.52 2.92 -8.24; Cu -3.79 0.73 -8.24; Cu 6.31 -2.20 -6.19; Cu 3.80 0.73 -8.25; Cu -1.28 -3.66 -8.25; Cu -2.54 2.93 -8.25; Cu -6.33 2.18 -6.20; C 5.04 -1.46 7.99; C -5.07 1.46 7.97; Cu 5.05 -1.46 -8.25; Si -0.01 0.00 9.85; Si 6.73 -1.95 7.35; Si 2.94 0.73 9.87; Si 2.08 -2.19 9.88; Si 0.83 2.91 9.88; Si -0.86 -2.93 9.87; Si -2.12 2.20 9.87; Si -2.95 -0.72 9.88; Cu -0.03 1.45 -10.30; Cu 1.26 -0.71 -10.30; Cu -1.26 -0.74 -10.30; C 1.26 1.20 10.49; C 0.39 -1.70 10.49; C -1.68 0.50 10.49; Cu 2.54 1.46 -10.29; Cu -0.02 -2.94 -10.29; Cu -2.55 1.48 -10.29; Cu 2.50 -2.89 -10.30; Cu 1.24 3.62 -10.30; Cu -3.77 -0.73 -10.30; Cu 3.80 -0.71 -10.32; Cu -1.30 3.65 -10.32; Cu -2.53 -2.94 -10.32; C 3.35 -0.98 10.50; C -0.85 3.40 10.50; C -2.54 -2.43 10.50; Si -5.07 1.46 9.87; Si 5.04 -1.46 9.89; C -4.64 -0.25 10.44; C -3.81 2.68 10.44; Cu -5.07 1.46 -10.28; Cu -0.01 0.00 12.31; Cu 1.29 2.08 -12.33; Cu 1.14 -2.17 -12.33; Cu -2.47 0.09 -12.33; Cu 2.56 -0.03 12.31; Cu -1.27 2.24 12.31; Cu -1.32 -2.21 12.31; C -6.76 1.94 10.44; Cu 3.73 -2.14 12.30; Cu -3.84 2.28 -12.30; Cu -4.98 -0.01 -12.30; Cu 5.11 0.01 12.30; Cu 6.28 -2.26 12.30; Cu -6.39 2.11 -12.30"}, "run_times": ["relaxations with the learned potential PET-MAD, which propose the guest's sites, 3 runs (108 to 163 atoms): 131 to 383 s each on 16 vCPUs (AMD EPYC, Intel Xeon).", "r²SCAN relaxation, 17 runs (108 to 163 atoms): 86 to 1,092 s each on 8 vCPUs (AMD EPYC, Intel Xeon).", "r²SCAN single point, with a search for lower electronic states, in the DFT code, 10 runs (108 to 163 atoms): 354 to 3,154 s each on 16 vCPUs (AMD EPYC, AMD EPYC 9755, Intel Xeon).", "PBEsol stresses of the perfect crystal, for its lattice, in the DFT code (1 atoms): 4 s on 16 vCPUs (AMD EPYC).", "PBEsol single point, with a search for lower electronic states, in the DFT code, 2 runs (108 atoms): 428 to 1,064 s each on 8 vCPUs (AMD EPYC, Intel Xeon).", "RPBE stresses of the perfect crystal, for its lattice, in the DFT code (1 atoms): 5 s on 16 vCPUs (AMD EPYC).", "RPBE single point, with a search for lower electronic states, in the DFT code, 2 runs (108 atoms): 426 to 2,373 s each on 8 vCPUs (AMD EPYC, Intel Xeon).", "r²SCAN single point, with a search for lower electronic states, in the DFT code, 2 runs (163 atoms): 42 to 86 s each on one H200.", "PBEsol single point, with a search for lower electronic states, in the DFT code (163 atoms): 978 s on 16 vCPUs (Intel Xeon).", "PBEsol single point, with a search for lower electronic states, in the DFT code, 2 runs (163 atoms): 23 to 76 s each on one H200.", "RPBE single point, with a search for lower electronic states, in the DFT code (163 atoms): 468 s on 16 vCPUs (Intel Xeon).", "RPBE single point, with a search for lower electronic states, in the DFT code, 2 runs (163 atoms): 25 to 63 s each on one H200.", "r²SCAN relaxation (163 atoms): 30 s on one H200.", "r²SCAN relaxation, 5 runs (163 to 164 atoms): 563 to 1,112 s each on 16 vCPUs (AMD EPYC, Intel Xeon).", "r²SCAN single point, with a search for lower electronic states, in the DFT code, 3 runs (163 to 164 atoms): 90 to 100 s each on one H100.", "PBEsol single point, with a search for lower electronic states, in the DFT code, 3 runs (163 to 164 atoms): 66 to 78 s each on one H100.", "RPBE single point, with a search for lower electronic states, in the DFT code, 3 runs (163 to 164 atoms): 70 to 73 s each on one H100."]}